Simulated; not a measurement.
{"formula": "Y5PtTe4", "space_group": "I4/mmm", "property": "orbital make-up of the electronic states", "method": {"name": "r²SCAN+rVV10, with Löwdin's projections of the states", "program": "our DFT code", "known_error": "In our tests on 61 crystals, our DFT code and VASP agreed within 0.05 eV on a centre and 1 point on a share nine times in ten, but another choice of orbitals often changes a share by 10 to 60% of itself, and typically moves a centre by 0.1 eV, or by 0.3 for an early metal's d and 0.7 for a metal's p."}, "notes": ["Our DFT code projects the states on free atoms' orbitals, made orthogonal by Löwdin's method, and our own script averages over energy, so counts and shares are approximate.", "A shell's centre is the mean energy of the middle 80% of its filled states, over all its element's atoms, and its marks are the means around their 10% and 90% points. Its count includes its share of the bonds, so a formally empty shell has one too.", "Energies are from the Fermi level, and states are counted down to −12 eV, or −17 for Y 4d, Te 5s and Te 5p. A shell may have gaps between its marks, so its centre is a mean and needn't be a level. Weight in a distant band can pull a mark far out, and the centre too.", "Densities of states are of both spins, and are converged to about 5%, except beside narrow peaks and in dips. Those at the Fermi level are averaged over about 0.1 eV, so beside a steep edge they take in its tail.", "The rest of the states lies in shells that aren't named, such as most elements' outer s, or in no orbital, as between the atoms. Most metals' empty p shells aren't projected on, so their neighbours' counts and shares take in part of that weight.", "The d shell of Y is wide enough to take in part of the neighbours' states, so its weight in the filled states and at the Fermi level can be too high.", "These states are calculated without spin–orbit coupling, which would split Pt 5d and Te 5p."], "structure": {"cell": {"a": 4.252, "c": 30.949}, "sites": [["Y", "2a", 0, 0, 0], ["Y", "4e", 0, 0, 0.2096], ["Y", "4e", 0, 0, 0.4138], ["Pt", "2b", 0, 0, 0.5], ["Te", "4e", 0, 0, 0.1051], ["Te", "4e", 0, 0, 0.3092]], "relaxed_in": "r²SCAN+rVV10", "starting_structure": "a calculated one from the Alexandria database"}, "values": {"filled_shells": {"Y 4d": {"electrons_per_atom": 2.1, "centre_eV": -3.0, "lower_mark_eV": null, "upper_mark_eV": -0.3}, "Pt 5d": {"electrons_per_atom": 9.0, "centre_eV": -3.66, "lower_mark_eV": -4.3, "upper_mark_eV": -2.9}, "Te 5s": {"electrons_per_atom": 1.6, "centre_eV": -12.53, "lower_mark_eV": -13.0, "upper_mark_eV": -11.9}, "Te 5p": {"electrons_per_atom": 4.5, "centre_eV": -4.19, "lower_mark_eV": -5.6, "upper_mark_eV": -3.0}}, "states_at_the_fermi_level_per_eV_per_atom": 0.45, "mean_states_per_eV_per_atom_in_ranges_from_the_fermi_level": {"−1.5 to 0 eV": 0.33, "−0.3 to 0 eV": 0.49, "0 to 0.3 eV": 0.62, "0 to 1.5 eV": 0.64}, "shares_at_the_fermi_level_percent": {"Y 4d": 75, "Te 5p": 5, "Pt 5d": 3, "Te 5s": 1, "the rest": 16}, "states_at_the_fermi_level_per_eV_per_atom_of_its_element": {"Y 4d": 0.68, "Pt 5d": 0.11, "Te 5s": 0.007, "Te 5p": 0.058}}, "ground_state": {"method": "r²SCAN+rVV10", "program": "our DFT code", "energy_above_hull_meV_per_atom": 85, "magnetic_order": "none"}, "notes_on_the_results": {"notes": ["Part of Y 4d lies far down, among the s bands, which pull its lower mark down to −7.9 eV, so that isn't given as a value.", "Within 1.5 eV of the Fermi level the density of states, per eV and atom and averaged over about 0.1 eV, is highest (0.98) at the upper end of that range. Within 1.5 eV of the Fermi level it is lowest (0.013) at the lower end of that range."]}, "run_times": {"this_property": ["Our DFT code, r²SCAN+rVV10 single point with density of states (10 atoms, 9×9×9 k-mesh, 16×16×16 k-mesh for the density of states): 48 s on 16 vCPUs (AMD EPYC)."]}}